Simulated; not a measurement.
{"formula": "SrCaAuAs", "space_group": "F-43m", "property": "refractive index and optical absorption", "method": {"name": "r²SCAN+rVV10 by independent particles, moved to HSE06's gap, without excitons, local fields, phonons or spin–orbit coupling", "program": "dft", "known_error": "In our tests on 54 crystals with direct gaps over 1.2 eV, it missed the refractive index measured below the gap by 3% on average, while Abbe numbers were about a quarter too high, and absorption near the edge was often only half the measured."}, "notes": ["If p, d or f levels of Au form a band edge, spin–orbit coupling mixes them, which can brighten a weak or forbidden transition, though not one that parity forbids."], "caution": "Some of these results are doubtful; see the notes after them.", "structure": {"cell": {"a": 7.382}, "sites": [["Sr", "4a", 0, 0, 0], ["Ca", "4b", 0.5, 0.5, 0.5], ["Au", "4c", 0.25, 0.25, 0.25], ["As", "4d", 0.75, 0.75, 0.75]], "relaxed_in": "r²SCAN+rVV10", "starting_structure": "a calculated one from the Alexandria database"}, "values": {"refractive_index_at_long_wavelengths": 4.86, "electronic_permittivity": 23.6, "refractive_index_at_589_nm": 3.6, "abbe_number": null, "onset_of_direct_absorption_at_1_per_μm_eV": 0.89, "onset_above_band_gap_eV": 0.24, "onset_of_direct_absorption_at_10_per_μm_eV": 1.05, "direct_absorption_at_589_nm_per_μm": 36, "efficiency_of_an_ideal_solar_cell_0.5_μm_thick_by_direct_absorption_percent": 18.0}, "ground_state": {"method": "r²SCAN+rVV10", "program": "dft", "energy_above_hull_meV_per_atom": 81, "magnetic_order": "none"}, "notes_on_the_results": {"notes": ["Every transition is moved down by 0.08 eV, which makes the least direct gap 0.79 eV, as in HSE06. The band gap in HSE06 is 0.65 eV, and without phonons nothing is absorbed between the two.", "The transition across r²SCAN+rVV10's least direct gap, at L, is weak: its Kane energy 2|p|²/m is 0.12 eV, as a mean over polarisations. The first transition at that point whose mean Kane energy is 1 eV or more lies 0.11 eV higher.", "Up to 8 eV, the mean ε₂, smoothed by 0.1 eV, has peaks of 53 at 1.2 eV, 20 at 2.4 eV and 8.2 at 6.3 eV.", "Light of 589 nm lies above the direct gap, so the index there is the real part of a complex one, which we haven't tested and which can change fast with the wavelength. The index rises by 0.0838 from 656 to 486 nm, for an Abbe number of 31.4, which doesn't count, since the crystal absorbs at or near those wavelengths.", "Sunlight (AM1.5G) offers 61.1 mA/cm² above the band gap of 0.65 eV, of which a film 500 nm thick on a mirror, with no reflection at its front, absorbs 52.4 by direct transitions. With only the radiative loss of a perfect absorber with that gap, a film's efficiency would be 18.0%.", "Spin–orbit coupling, which is left out, narrows the least direct gap by 0.24 eV, and may move the onsets by as much. A solar cell's efficiency could be far from this one.", "The onsets share the error of HSE06's gap. In our tests on 27 semiconductors to which it gave under 1 eV, HSE06 missed the measured gap by 0.2 eV on average.", "The remaining notes are on the crystal's structure and ground state.", "At its size, the gap in r²SCAN+rVV10 is typically 20 to 40% too narrow, by our tests, and can be under half the real one."]}, "run_times": {"this_property": ["HSE06 single point with band energies (4 atoms, 5×5×5 k-mesh, bands at 3 k-points): 13 s on 16 vCPUs (AMD EPYC).", "r²SCAN+rVV10 single point with independent-particle optics (4 atoms, 7×7×7 k-mesh, 57 bands, k·p interpolation between the k-points): 21 s on 4 vCPUs (AMD EPYC).", "r²SCAN+rVV10 single point with independent-particle optics (4 atoms, 7×7×7 k-mesh, 1 k-point for the optics, 17 empty bands): 13 s on 4 vCPUs (AMD EPYC).", "Together these used 5.7 vCPU-minutes."]}}